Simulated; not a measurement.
{"formula": "Ba2Cr2Ti4O13", "space_group": "C2/m", "property": "electric field gradients and quadrupole couplings", "method": {"name": "r²SCAN+U (U = 1 eV on Cr and 1.4 eV on Ti)", "program": "dft", "known_error": "In our tests on 74 crystals, none a known magnet or with a U, 83 quadrupole couplings lay typically 10% from the measured ones, but small ones can be far off, and in four salts with nearly degenerate d orbitals Fe's Mössbauer splittings were mostly 1.6 to 3 times too large."}, "notes": ["The gradients are for atoms at rest. Vzz is the tensor's principal value of largest size. A coupling is the size of eQVzz/h, for the isotope's tabulated quadrupole moment Q (Stone, IAEA, INDC(NDS)-0833, 2021). A site's number counts its element's sites in the structure's order.", "The gradients are those of the magnetic state, whose order, uneven filling of the orbitals or slight distortion can give a site a gradient or an asymmetry that the structure's symmetry forbids. Where it makes a site's atoms differ, the largest is given. An NQR line leaves out the hyperfine field of that order, which would split it.", "The remaining notes are on the crystal's structure and ground state.", "In our tests on oxides, the gap in r²SCAN with a U missed measured ones by 0.5 eV on average, and was about as often too wide as too narrow.", "r²SCAN+U can choose the wrong magnetic order, or give one to a crystal that really has none."], "structure": {"cell": {"a": 14.934, "b": 3.912, "c": 9.143, "beta": 98.17}, "sites": [["Ba", "4i", 0.4472, 0, 0.228], ["Cr", "4i", 0.2437, 0, 0.7592], ["Ti", "4i", 0.1245, 0, 0.0876], ["Ti", "4i", 0.1665, 0, 0.4364], ["O", "2a", 0, 0, 0], ["O", "4i", 0.0686, 0, 0.3009], ["O", "4i", 0.1297, 0, 0.6176], ["O", "4i", 0.1697, 0, 0.9169], ["O", "4i", 0.2385, 0, 0.2441], ["O", "4i", 0.3009, 0, 0.5715], ["O", "4i", 0.3666, 0, 0.8841]], "relaxed_in": "r²SCAN+U (U = 1 eV on Cr and 1.4 eV on Ti)", "starting_structure": "a calculated one from the Materials Project"}, "values": {"sites": {"Ba": {"Vzz_1e21_V_per_m2": 12.6, "asymmetry": 0.58, "isotope": "137Ba", "quadrupole_coupling_size_MHz": 72.0, "highest_NQR_line_MHz": 38.0}, "Cr": {"Vzz_1e21_V_per_m2": -0.83, "asymmetry": 0.59, "isotope": "53Cr", "quadrupole_coupling_size_MHz": 3.02, "highest_NQR_line_MHz": 1.6}, "Ti1": {"Vzz_1e21_V_per_m2": -1.18, "asymmetry": 0.7, "Vzz_axis": "towards a neighbouring O", "isotope": "49Ti", "quadrupole_coupling_size_MHz": 7.05, "highest_NQR_line_MHz": 1.43}, "Ti2": {"Vzz_1e21_V_per_m2": -6.06, "asymmetry": 0.15, "Vzz_axis": "at 32° to its shortest bond (to O)", "isotope": "49Ti", "quadrupole_coupling_size_MHz": 36.2, "highest_NQR_line_MHz": 7.74}, "O1": {"Vzz_1e21_V_per_m2": -2.76, "asymmetry": 0.68, "isotope": "17O", "quadrupole_coupling_size_MHz": 1.71, "highest_NQR_line_MHz": 0.476}, "O2": {"Vzz_1e21_V_per_m2": 1.18, "asymmetry": 0.68, "isotope": "17O", "quadrupole_coupling_size_MHz": 0.729, "highest_NQR_line_MHz": 0.203}, "O3": {"Vzz_1e21_V_per_m2": 2.64, "asymmetry": 0.38, "isotope": "17O", "quadrupole_coupling_size_MHz": 1.63, "highest_NQR_line_MHz": 0.477}, "O4": {"Vzz_1e21_V_per_m2": 3.29, "asymmetry": 0.21, "isotope": "17O", "quadrupole_coupling_size_MHz": 2.04, "highest_NQR_line_MHz": 0.606}, "O5": {"Vzz_1e21_V_per_m2": 4.01, "asymmetry": 0.22, "isotope": "17O", "quadrupole_coupling_size_MHz": 2.48, "highest_NQR_line_MHz": 0.738}, "O6": {"Vzz_1e21_V_per_m2": -2.6, "asymmetry": 0.54, "isotope": "17O", "quadrupole_coupling_size_MHz": 1.61, "highest_NQR_line_MHz": 0.459}, "O7": {"Vzz_1e21_V_per_m2": -4.93, "asymmetry": 0.26, "isotope": "17O", "quadrupole_coupling_size_MHz": 3.05, "highest_NQR_line_MHz": 0.903}}}, "ground_state": {"method": "r²SCAN+U", "program": "dft", "energy_above_hull_meV_per_atom": 1, "magnetic_order": "antiferromagnetic"}, "run_times": {"this_property": ["r²SCAN+U single point with electric field gradients (42 atoms, 72 k-points, spin-polarised): 1.7 min on 16 vCPUs (AMD EPYC)."]}}